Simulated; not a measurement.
{"formula": "CdPtF6", "space_group": "P-31c", "property": "spin–orbit splittings at the band edges", "method": {"name": "r²SCAN with spin–orbit coupling", "program": "dft", "known_error": "In our tests on 11 semiconductors with no atom heavier than tellurium, r²SCAN's split-off energies were typically 5% under the measured ones (in Carrier and Wei, arXiv:cond-mat/0403409), while its gaps are usually too narrow, and its spin splittings have had only one test against measurement (Sakano et al., arXiv:1205.3005)."}, "notes": ["The bands, and so the gap, were made self-consistent with spin–orbit coupling, with no atom moved.", "The crystal has an inversion, which with time reversal keeps every level twofold, so no band's spins are split.", "The remaining notes are on the crystal's structure and ground state.", "In our tests on compounds of Rh, Ir, Pd, Pt or Au with oxygen or a halogen, the gap in r²SCAN was typically 30 to 50% narrower than HSE06's, which may itself be too wide.", "With spin–orbit coupling a gap in r²SCAN is usually too narrow, so it needn't be nearer the real one than the gap without."], "structure": {"cell": {"a": 5.076, "c": 9.846}, "sites": [["Cd", "2c", "1/3", "2/3", 0.25], ["Pt", "2b", 0, 0, 0], ["F", "12i", 0.0124, 0.3153, 0.6163]], "relaxed_in": "r²SCAN", "starting_structure": "a calculated one from the Alexandria database"}, "values": {"r²SCAN_gap_without_the_coupling_eV": 2.78, "r²SCAN_gap_with_the_coupling_eV": 2.56, "valence_top_at": "Γ", "conduction_bottom_at": "M", "valence_spin_splitting_meV": 0, "valence_spin_splitting_coefficient_α_eV_Å": 0, "conduction_spin_splitting_meV": 0, "conduction_spin_splitting_coefficient_α_eV_Å": 0}, "ground_state": {"method": "r²SCAN", "program": "dft", "energy_above_hull_meV_per_atom": 0, "magnetic_order": "none"}, "notes_on_the_results": {"notes": ["Without the coupling, neither edge is a threefold level that lies clear of the other bands, so no split-off energy is given."]}, "run_times": {"this_property": ["r²SCAN+SOC single point with band energies (16 atoms, 48 k-points, with a search for the band edges over many further k-points): 27 s on 16 vCPUs (Intel Xeon)."]}}